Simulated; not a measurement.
{"formula": "Ti2Fe5GaB2", "space_group": "P4/mbm", "property": "orbital make-up of the electronic states", "method": {"name": "r²SCAN, with Löwdin's projections of the states", "program": "our DFT code", "known_error": "In our tests on 61 crystals, our DFT code and VASP agreed within 0.05 eV on a centre and 1 point on a share nine times in ten, but another choice of orbitals often changes a share by 10 to 60% of itself, and typically moves a centre by 0.1 eV, or by 0.3 for an early metal's d and 0.7 for a metal's p."}, "notes": ["Our DFT code projects the states on free atoms' orbitals, made orthogonal by Löwdin's method, and our own script averages over energy, so counts and shares are approximate.", "A shell's centre is the mean energy of the middle 80% of its filled states, over all its element's atoms, and its marks are the means around their 10% and 90% points. Its count includes its share of the bonds, so a formally empty shell has one too.", "Energies are from the Fermi level, and states are counted down to −12 eV, or −17 for Ti 3d, Ga 4s, Ga 4p and B 2p. A shell may have gaps between its marks, so its centre is a mean and needn't be a level. Weight in a distant band can pull a mark far out, and the centre too.", "Densities of states are of both spins, and are converged to about 5%, except beside narrow peaks and in dips. Those at the Fermi level are averaged over about 0.1 eV, so beside a steep edge they take in its tail.", "The rest of the states lies in shells that aren't named, such as most elements' outer s, or in no orbital, as between the atoms. Most metals' empty p shells aren't projected on, so their neighbours' counts and shares take in part of that weight.", "The remaining notes are on the crystal's structure and ground state.", "r²SCAN puts the magnetic metals Cr, Fe and Co too low in energy beside many of their compounds, so one that has been made can seem unstable, most of all where that element is among its competing phases.", "r²SCAN can give a metal moments that are too large, or that the real one lacks, and can choose the wrong order."], "caution": "The crystal's structure or ground state is in some doubt; see the notes after the results.", "values": {"filled_shells": {"Ti 3d": {"electrons_per_atom": 2.8, "centre_eV": -2.43, "lower_mark_eV": -5.5, "upper_mark_eV": -0.7}, "Fe 3d": {"electrons_per_atom": 6.9, "centre_eV": -2.49, "lower_mark_eV": -4.7, "upper_mark_eV": -0.8}, "Ga 4s": {"electrons_per_atom": 1.2, "centre_eV": -7.68, "lower_mark_eV": -10.0, "upper_mark_eV": -4.3}, "Ga 4p": {"electrons_per_atom": 2.6, "centre_eV": -3.83, "lower_mark_eV": -7.4, "upper_mark_eV": -1.4}, "B 2p": {"electrons_per_atom": 2.7, "centre_eV": -4.3, "lower_mark_eV": -6.5, "upper_mark_eV": -1.8}}, "states_at_the_fermi_level_per_eV_per_atom": 0.62, "mean_states_per_eV_per_atom_in_ranges_from_the_fermi_level": {"−1.5 to 0 eV": 0.74, "−0.3 to 0 eV": 0.57, "0 to 0.3 eV": 0.78, "0 to 1.5 eV": 0.85}, "shares_at_the_fermi_level_percent": {"Fe 3d": 78, "Ti 3d": 11, "B 2p": 3, "Ga 4p": 2, "the rest": 6}, "states_at_the_fermi_level_per_eV_per_atom_of_its_element": {"Ti 3d": 0.33, "Fe 3d": 0.97, "Ga 4s": 0.019, "Ga 4p": 0.1, "B 2p": 0.083}}, "structure": {"cell": {"a": 8.416, "c": 3.047}, "sites": [["Ti", "4g", 0.1746, 0.6746, 0], ["Fe", "2c", 0, 0.5, 0.5], ["Fe", "8j", 0.0689, 0.2185, 0.5], ["Ga", "2a", 0, 0, 0], ["B", "4g", 0.3785, 0.8785, 0]], "relaxed_in": "r²SCAN", "starting_structure": "a calculated one from the Alexandria database"}, "ground_state": {"method": "r²SCAN", "program": "our DFT code", "energy_above_hull_meV_per_atom": 156, "magnetic_order": "ferrimagnetic", "kind_of_order_is_decided_in_this_method": false}, "notes_on_the_results": {"notes": ["Within 1.5 eV of the Fermi level the density of states, per eV and atom and averaged over about 0.1 eV, is highest (1.18) at the lower end of that range. Within 1.5 eV of the Fermi level it is lowest (0.43) at −0.40 eV.", "The remaining notes are on the crystal's structure and ground state.", "The magnetic order is undecided, since the lowest states are too close to rank with confidence."]}, "run_times": {"this_property": ["Our DFT code, r²SCAN single point with density of states (20 atoms, 300 k-points, 1,408-point k-mesh for the density of states, spin-polarised): 1.8 min on 16 vCPUs (AMD EPYC)."]}}